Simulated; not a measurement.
{"formula": "KCaAs", "space_group": "P4/nmm", "property": "band gap", "method": {"name": "HSE06, without phonons or spin–orbit coupling, but for the values that name the coupling", "program": "dft", "known_error": "In our tests on 150 semiconductors to which it gave 1 to 4 eV, HSE06 missed the measured gap by 0.3 eV on average, and was up to about 1 eV too narrow in ionic ones."}, "notes": ["HSE06's band edges were sought on its k-mesh, at points where the ground state's bands lie at or near their edges, and where its own levels pointed to a narrower gap. So a place that symmetry doesn't fix is usually taken from those bands, and is only rough.", "Coordinates of k are in the reciprocal axes of the conventional cell."], "values": {"band_gap_eV": 2.14, "gap_type": "indirect", "valence_top_at": "near k = (0.28, 0.28, 0.5)", "conduction_bottom_at": "Γ", "least_direct_gap_eV": 2.34, "least_direct_gap_at": "Γ", "band_gap_with_spin_orbit_eV": 2.13}, "structure": {"origin_choice": 2, "cell": {"a": 5.075, "c": 7.631}, "sites": [["K", "2c", 0.25, 0.25, 0.3754], ["Ca", "2a", 0.75, 0.25, 0], ["As", "2c", 0.25, 0.25, 0.806]], "relaxed_in": "r²SCAN+rVV10", "starting_structure": "a calculated one, made by putting other elements into a structure from the Materials Project or the Crystallography Open Database and relaxing it with the learned potential PET-OMat"}, "ground_state": {"method": "r²SCAN+rVV10", "program": "dft", "energy_above_hull_meV_per_atom": 0, "band_gap_eV": 1.94, "magnetic_order": "none"}, "notes_on_the_results": {"notes": ["The gap with spin–orbit coupling is HSE06's, less the 0.01 eV that the coupling takes from the gap in r²SCAN on this structure."]}, "run_times": {"this_property": ["HSE06 single point with band energies (6 atoms, 75 k-points, bands at 7 k-points): 10 s on 16 vCPUs (AMD EPYC).", "r²SCAN single point, 2 runs (6 atoms): 5 s (75 k-points) and 7 s (192 k-points) on 4 vCPUs (AMD EPYC).", "r²SCAN single point with band energies, 2 runs (6 atoms, 75 k-points): 6 s (bands at 17 k-points) and 7 s (bands at 39 k-points) on 4 vCPUs (AMD EPYC).", "r²SCAN+SOC single point with band energies (6 atoms, 75 k-points, with a search for the band edges over many further k-points): 6 s on 16 vCPUs (AMD EPYC).", "Together these used 5.9 vCPU-minutes.", "Of these, the runs added for a study of the band edges with spin–orbit coupling (methods run: r²SCAN, r²SCAN+SOC) used 3.3 vCPU-minutes.", "A calculation may also rest on runs that weren't added for it."]}}